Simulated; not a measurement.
{"formula": "C", "crystal": "diamond", "space_group": "Fd-3m", "property": "how much a point defect lowers the lattice thermal conductivity", "of": {"defect": "Al on C's site", "site": "8a (0.125, 0.125, 0.125)", "charge": 0, "unpaired_electrons": 1, "masses_amu": {"Al": 27.0, "C": 12.0}, "1e20_per_cm3_as_percent_of_the_atoms": 0.056}, "method": {"programs": "VASP 6.6.1, with our own scripts for the relaxations and force constants", "steps": ["The defect's spin and starting structure were taken from a separate search of ours in VASP, among several structures. By that search's energies in r²SCAN, set against HSE06's band edges, this is its stable charge for Fermi levels from 0.45 to 1.23 eV above the valence-band top, in a gap of 5.3 eV.", "The aim was to relax it in r²SCAN in supercells of 64 and 216 sites, and in HSE06 and PBEsol in 64, and to take its force constants from moving the nearby atoms by ±0.02 Å, for its scattering of phonons. The runs have a cutoff of 420 eV and one k-point, away from Γ, but for r²SCAN's relaxation in the small supercell, which has 4 symmetric ones."], "sites_in_the_supercells": {"small": 64, "large": 216}}, "no_result": "Relaxed in r²SCAN, in the small supercell with 4 symmetric k-points, its highest filled level lies only 0.06 eV below the lowest empty one of that spin. Its vibrations would then mix those levels, which force constants don't describe.", "structure": {"host": {"cell_in_Å": {"r²SCAN": {"a": 3.561}, "HSE06": {"a": 3.543}, "PBEsol": {"a": 3.555}}, "sites_in_r²SCAN": [["C", "8a", 0.125, 0.125, 0.125]], "origin_choice": 2, "starting_structure": "a measured one from the Crystallography Open Database"}}, "run_times": ["r²SCAN relaxation in VASP (64 atoms): 313 s on 32 vCPUs (AMD EPYC)."]}